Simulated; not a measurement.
{"material": "amorphous Si₇₈B₁₃Ca₉ oxynitride with 71% N", "nominal_atomic_percent": {"B": 5.5, "Ca": 3.81, "N": 40.94, "O": 16.72, "Si": 33.03}, "how_its_cells_were_made": "The learned potential PET-MAD-S 1.6 cooled 6 melts of about 99 atoms (starting temperature 4100 to 4300 K) at 110 to 120 K/ps, with its pressure corrected to DFT's, to 45% of their starting temperature, and then to 300 K in a few ps. VASP, in r²SCAN+rVV10 without spin, then relaxed each glass's atoms and volume at 0 K. Springs kept the hot anions from pairing. So fast a quench leaves more disorder than a real glass has, and the composition may really crystallise or unmix.", "cell": "Number 6 of 6. One cell's values scatter about the glass's.", "atoms_in_the_cell": {"B": 6, "Ca": 3, "N": 40, "O": 16, "Si": 32}, "structure": {"method": "A learned potential's quench, last relaxed in r²SCAN+rVV10 by our DFT code.", "cubic_cell_side_angstrom": 10.363, "positions_angstrom": {"B": [[6.15, 5.48, 1.77], [8.83, 8.94, 9.52], [4.0, 0.66, 9.21], [7.23, 1.77, 7.17], [8.79, 5.03, 8.45], [6.4, 3.84, 2.65]], "Ca": [[0.36, 2.99, 6.75], [7.64, 8.54, 4.49], [2.53, 1.94, 3.55]], "N": [[6.62, 5.6, 5.36], [9.46, 4.39, 4.81], [6.45, 2.58, 3.29], [1.61, 5.6, 0.76], [3.22, 7.24, 1.87], [7.2, 4.43, 1.61], [5.87, 6.44, 0.78], [7.39, 8.89, 9.7], [7.27, 2.76, 5.99], [9.93, 3.83, 0.34], [9.06, 9.19, 8.14], [3.78, 7.37, 9.77], [9.87, 9.46, 5.31], [4.04, 6.63, 4.57], [8.93, 2.35, 2.45], [0.17, 1.77, 4.56], [7.88, 0.45, 4.19], [4.49, 2.8, 7.87], [4.62, 3.67, 5.1], [5.23, 4.1, 9.76], [2.42, 1.97, 6.1], [0.66, 1.1, 0.78], [2.15, 3.44, 9.63], [5.2, 1.13, 9.88], [6.73, 0.34, 7.15], [2.14, 8.27, 4.49], [1.41, 5.82, 3.57], [5.47, 4.94, 2.92], [0.79, 3.51, 2.58], [3.75, 0.28, 7.84], [3.22, 7.47, 7.11], [8.2, 5.3, 7.18], [9.6, 8.8, 0.33], [6.92, 0.51, 1.5], [7.98, 5.34, 9.62], [0.13, 8.8, 2.59], [1.31, 6.4, 8.96], [9.5, 6.07, 1.78], [5.77, 6.36, 8.19], [5.24, 9.13, 1.13]], "O": [[9.36, 1.01, 6.71], [7.75, 8.23, 2.09], [2.91, 0.71, 10.04], [1.76, 8.75, 0.31], [7.23, 2.41, 8.42], [1.31, 9.77, 7.05], [4.6, 9.21, 5.56], [9.84, 7.15, 4.64], [3.13, 4.93, 7.68], [4.12, 1.18, 2.22], [1.14, 1.43, 8.37], [4.97, 1.34, 5.63], [5.42, 8.89, 7.94], [7.31, 7.96, 6.71], [1.12, 5.69, 6.25], [10.07, 4.49, 8.4]], "Si": [[0.46, 8.51, 4.26], [7.92, 4.41, 5.76], [2.18, 7.11, 0.09], [5.16, 0.54, 1.21], [10.05, 9.84, 6.98], [7.59, 1.35, 2.8], [2.21, 0.74, 7.27], [4.49, 7.53, 8.28], [3.5, 7.98, 5.52], [7.22, 9.2, 7.97], [9.92, 3.04, 3.71], [4.55, 7.6, 0.93], [6.9, 6.37, 6.92], [5.72, 2.55, 9.07], [8.63, 4.87, 0.8], [5.96, 2.5, 4.89], [0.59, 9.6, 1.01], [5.09, 5.28, 4.54], [5.08, 10.23, 6.8], [3.67, 3.94, 8.86], [3.94, 2.63, 6.3], [9.32, 7.8, 1.71], [1.71, 1.75, 9.87], [0.75, 5.22, 2.11], [6.94, 9.22, 0.96], [2.1, 6.22, 7.5], [2.74, 6.93, 3.42], [6.22, 5.55, 9.67], [9.32, 0.71, 4.99], [10.21, 2.54, 1.38], [0.88, 4.78, 9.73], [0.28, 5.75, 4.86]]}}, "density": {"method": "The volume that VASP's r²SCAN+rVV10 gave after the learned potential's quench.", "known_error": "It was 4% from the measured density (root mean square) in 45 oxide glasses and dense films.", "g_per_cm3": 2.84}, "thermal_conductivity": {"method": "Calculated by the harmonic theory of Allen and Feldman, in r²SCAN+rVV10 without spin, by our plane-wave PAW DFT code. That relaxed the cell's atoms again at its volume, to 0.003 eV/Å, and found its force constants by perturbation theory, at 500 eV and Γ. They were interpolated to 4×4×4 wavevectors, with the long-ranged forces of the Born charges. A mode's diffusivity sums its couplings to the others by the heat flux, and we gave that sum's delta function a Gaussian's standard deviation of 1.9 meV, which is four spacings of the lower half of the modes. The modes have Bose–Einstein statistics, and the structure is frozen at every temperature. Anharmonicity, the long free paths of sound waves, any electrons' heat and a film's interfaces are left out.", "known_error": "It usually reads low, and it failed its check on films. For about 55 bulk oxide glasses at room temperature, it gave a median 0.8 of the measured value, and 0.65 to 1.1 for eight in ten. About a quarter of those were measured as diffusivities, which we multiplied by our own heat capacities. For 19 oxide and nitride films the median was 0.8 too, but that range was 0.5 to 1.6, and it predicted the changes between one laboratory's films no better than assuming none. In–Zn and In–Ga–Zn oxides read 0.45 to 0.75, and no oxide of Hf or Zr could be checked. Other temperatures are nearly unchecked, and the cold values can be much lower still, as Si₃N₄'s was at 100 K.", "cautions": ["Some of these results are doubtful; see the notes after them."], "at_300_k_w_per_m_k": 1.17, "along_x_y_and_z_at_300_k_w_per_m_k": [1.16, 1.12, 1.24], "by_temperature_w_per_m_k": {"100 K": 0.445, "150 K": 0.705, "200 K": 0.907, "250 K": 1.06, "300 K": 1.17, "400 K": 1.33, "500 K": 1.43, "600 K": 1.49}, "notes_on_the_results": {"cautions": ["In this cell, halving or doubling the Gaussian changes the value at 100 K by 12%."]}}, "dielectric_response": {"method": "Perturbation theory in r²SCAN+rVV10 by our DFT code, on a shifted 2×2×2 mesh, with the ions' part from the harmonic modes at Γ. One soft mode can dominate that part in a cell.", "known_error": "These weren't themselves checked against measurements. In 356 oxide cells both constants were a median 2% above those of a method in VASP, whose static constant erred by about 25% against measured oxides. That one was 1.6 to 1.8 times too high for five of nine films with much La or Zr, and only 0.4 to 0.6 of the four highest measured constants, those of Nb₂O₅, SrTa₂O₆, LaLuO₃ and a bismuth borate.", "electronic_dielectric_constant": 3.53, "static_dielectric_constant": 7.7, "mean_born_charges_e": {"B": 2.07, "Ca": 2.52, "N": -2.3, "O": -1.99, "Si": 3.25}}, "run_times": ["r²SCAN+rVV10 relaxation, perturbation theory with a field and Allen–Feldman sums in our DFT code (97 atoms): 321 s on 16 vCPUs (AMD EPYC)."]}